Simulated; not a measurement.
{"formula": "ZnP2", "space_group": "P2_1/c", "property": "band gap under pressure", "method": {"name": "r²SCAN, from cells of slightly less and more volume with the shape and atoms relaxed, at 0 K", "program": "dft", "known_error": "In our tests of r²SCAN on nine mostly stiff crystals without moments, the gap's dE/d ln V was on average 1.0 eV from the measured one and its dE/dP 7 meV per GPa, though a soft crystal's error per GPa can be many times that."}, "caution": "Some of these results are doubtful; see the notes after them.", "values": {"gap_slope_with_pressure_meV_per_GPa": 5.4, "gap_slope_with_log_volume_eV": -0.41, "least_direct_gap_slope_with_log_volume_eV": -0.41, "hydrostatic_bulk_modulus_GPa": 75.6}, "measured": ["Measured: bulk modulus 64.5 GPa (single crystal, ultrasonic velocities)."], "structure": {"cell": {"a": 8.811, "b": 7.264, "c": 7.534, "beta": 102.35}, "sites": [["Zn", "4e", 0.082, 0.2472, 0.3945], ["Zn", "4e", 0.3923, 0.5962, 0.2244], ["P", "4e", 0.0766, 0.7439, 0.8949], ["P", "4e", 0.2351, 0.5191, 0.4401], ["P", "4e", 0.242, 0.5157, 0.9283], ["P", "4e", 0.3756, 0.573, 0.7166]], "relaxed_in": "r²SCAN", "starting_structure": "a calculated one from the Materials Project"}, "ground_state": {"method": "r²SCAN", "program": "dft", "energy_above_hull_meV_per_atom": 0, "band_gap_eV": 0.97, "magnetic_order": "none"}, "notes_on_the_results": {"notes": ["With 2% less and more volume (steps of 0.02 in ln V), and the shape and atoms relaxed, the pressure changes by +1.58 and −1.44 GPa, which is a bulk modulus of 75.6 GPa. Each 1% of volume changes a by 0.29%, b by 0.36% and c by 0.35%, and the angles too.", "The r²SCAN gap changes by +7 meV when squeezed and by −9 meV when stretched, so dE/d ln V is −0.41 eV and dE/dP is 5.4 meV per GPa.", "The gap stays direct, so the least direct gap has nearly the same slope.", "A slope of under 1 eV in the volume is within the method's error, so even its sign is unsure.", "The remaining notes are on the crystal's structure and ground state.", "At its size, the gap in r²SCAN is typically 20 to 40% too narrow, by our tests, and can be under half the real one."]}, "run_times": {"this_property": ["r²SCAN relaxation in a fixed cell, 7 runs (24 atoms, 90 k-points): from 16 s (1 step) to 1.9 min (5 steps) on 16 vCPUs (AMD EPYC), summing to 8.8 min.", "r²SCAN single point with band energies, 3 runs (24 atoms, bands at 32 k-points): from 8 s (48 k-points) to 23 s (54 k-points) on 16 vCPUs (AMD EPYC), summing to 51 s.", "Together these used 2.6 vCPU-hours."]}}